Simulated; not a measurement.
{"formula": "CoNi9Rh2", "space_group": "P4/mmm", "property": "Bader charges", "method": {"name": "r²SCAN, with Bader's analysis of the density", "program": "our DFT code", "known_error": "In our tests on over 100 crystals, our DFT code's and VASP's mean charges of an element differed by 0.01 e in the median, and by about 0.3 e at most, in perchlorates, where our DFT code's match a calculation with all the electrons."}, "notes": ["Sites are numbered by element in the order of the structure's list, and are given only where an element's atoms differ by 0.05 e or more.", "A Bader charge is not an oxidation state: in a salt it's usually smaller, and in an alloy it also counts how the atoms share the space.", "Our own script averages the atoms' charges, and gives any maximum of the density on a bond between two like atoms of a non-metal or metalloid to those atoms.", "Electrons between the atoms, as in an electride, count as an atom's unless the density has a maximum there.", "The remaining notes are on the crystal's structure and ground state.", "r²SCAN puts the magnetic metals Cr, Fe and Co too low in energy beside many of their compounds, so one that has been made can seem unstable, most of all where that element is among its competing phases.", "r²SCAN can give a metal moments that are too large, or that the real one lacks, and can choose the wrong order."], "caution": "The crystal's structure or ground state is in some doubt; see the notes after the results.", "structure": {"cell": {"a": 3.573, "c": 10.566}, "sites": [["Co", "1a", 0, 0, 0], ["Ni", "1c", 0.5, 0.5, 0], ["Ni", "2e", 0, 0.5, 0.5], ["Ni", "2h", 0.5, 0.5, 0.331], ["Ni", "4i", 0, 0.5, 0.1585], ["Rh", "2g", 0, 0, 0.3288]], "relaxed_in": "r²SCAN", "starting_structure": "a calculated one from the Alexandria database"}, "values": {"mean_charges_e": {"Co": 0.23, "Ni": 0.05, "Rh": -0.33}, "charges_of_unlike_sites_e": {"Ni1": -0.07, "Ni2": 0.11, "Ni3": 0.11, "Ni4": 0.02}, "mean_basin_volumes_Å3": {"Co": 10.4, "Ni": 10.6, "Rh": 14.5}}, "ground_state": {"method": "r²SCAN", "program": "our DFT code", "energy_above_hull_meV_per_atom": 18, "magnetic_order": "ferromagnetic"}, "notes_on_the_results": {"notes": ["The remaining notes are on the crystal's structure and ground state.", "The ground state leaves out spin–orbit coupling, which is strong on Rh, and can change or remove the moments, and with them the order and any gap."]}, "run_times": {"this_property": ["Our DFT code, r²SCAN single point with Bader charges (12 atoms, 726 k-points, spin-polarised): 46 s on 16 vCPUs (AMD EPYC)."]}}